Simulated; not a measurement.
{"material": "amorphous SiO₂/largely crystalline HfO₂ with an oxide layer of 75% Ba and 25% Sc", "family": "dipole layers between amorphous silica and largely crystalline hafnia", "design": {"dopant": "Ba", "codopant": "Sc", "share": 25}, "added_cations_1e14_per_cm2": {"Ba": 5.44, "Sc": 1.81}, "method": "Learned potentials made this structure. NEP89 quenched the two films, and PET-MAD relaxed them, and then, with every mass set to 25 u, melted the middle of the stack at 5000 K, held it at 3200 K for 4.5 ps, cooled it to 1400 K in 9 ps and then to 100 K, and relaxed it. r²SCAN at 500 eV (PAW, Γ point, dipole correction) then relaxed it for up to 12 steps, towards 0.12 eV/Å. Atoms tagged 0 stayed where the potentials put them, and those tagged 2 moved as one body. The undoped stacks' and crystalline oxides' values were calculated beforehand in the DFT code, with the same PAW files. A threshold shift is the vacuum step of a blank, which is the same stack with a layer of HfO₂, less this stack's.", "check_against_measurements": "This method missed its check: for six elements, differences between mean shifts were 0.32 V off, where 0.25 was allowed and predicting no change gives 0.44. That supports a large change's direction, and not its size. The other quantities are unchecked. No measured shift was compared for Ba. Measured with Sc alone, in other stacks: −0.05 V for a whole film of its oxide, with fixed charge taken out (Adachi et al., ECS Transactions 11(4), 157, 2007).", "limits": "There is no silicon channel, gate metal or fixed charge, and the layer was put at the interface by hand. The potentials have no explicit long-range electrostatics. PET-MAD's energies favour large dipoles more than r²SCAN's do, so it probably exaggerates differences between layers. The slab's free faces can set its gap. The melt's height is fixed by an assumed volume for each oxide, which the added thickness mostly repeats.", "note": "This is one small glass. Its step scatters from glass to glass by 0.6 to 1.2 V, depending on the layer, so only the mean of many is a prediction. A state's shares are as the DFT code divides it among the atoms, and another division would give other shares.", "zero_of_the_shifts": "The blank only adds HfO₂ to HfO₂, which should shift nothing, yet its vacuum step lies 0.26 ± 0.05 V from that of the stack with no layer, for an unknown cause. So the zero of these shifts is unsure by about that much, and those from the blank were mostly more negative than the measured ones.", "threshold_shift_of_all_cells_V": {"mean": -1.13, "standard_error": 0.088, "cells": 126, "mean_from_the_stack_with_no_layer": -0.873}, "r2SCAN": {"vacuum_step_hafnia_less_silica_eV": 0.089, "slab_gap_eV": 3.569, "highest_filled_state_shares": {"O": 0.88, "Si": 0.0, "Hf": 0.0, "Sc": 0.0, "Ba": 0.11}, "lowest_empty_state_shares": {"O": 0.64, "Si": 0.28, "Hf": 0.01, "Sc": 0.0, "Ba": 0.07}, "threshold_shift_V": -1.95, "largest_force_left_eV_per_angstrom": 0.158, "dopants": {"Ba": {"effective_coordination_number": 4.49, "oxygen_bond_angstrom": 2.644, "share_of_its_oxygens_on_Si": 0.45, "share_of_its_oxygens_on_Hf": 0.55}, "Sc": {"effective_coordination_number": 5.22, "oxygen_bond_angstrom": 2.083, "share_of_its_oxygens_on_Si": 0.1, "share_of_its_oxygens_on_Hf": 0.8}}, "Si_O_Si_bridges": 44, "oxygens_on_one_Si": 8, "O_O_bonds": 0}, "structure_from_the_learned_potentials": {"cell_angstrom": [10.5, 10.5, 29.0], "elements": "O O O O Si O Si O O O O O Si O O Si Si Si O Si Si O O O Si O Si O O Si O O O Si O O O O O Si Si O O Si O O O O O Si Si O O O O O O Si Si O Si O O O Si Si O O Si O O Si O Hf Hf O O O O O O O O O O O O Hf O O Hf Hf O O O Hf Hf O O Hf O Hf Hf O Hf Hf Hf Hf O O Hf O Hf O O O O O O O O O O Hf O O O O Hf Hf Hf Hf O O O O Hf O Hf O O Hf O O Sc Sc O Ba O O O Ba O Ba O Ba O O O Ba Ba", "tags": "01001111001000010100011011110001001000001110110010001011111100011010110121211222221112211222122211121112112111222212111121112122211212222221211111111111111111111", "positions_angstrom": [[7.958, 3.794, 7.426], [6.351, 8.554, 9.769], [5.118, 6.359, 5.126], [9.864, 5.05, 5.876], [3.558, 0.138, 9.949], [0.711, 2.92, 9.565], [3.052, 5.063, 10.492], [7.031, 0.323, 12.495], [9.252, 0.925, 7.578], [0.346, 1.408, 5.445], [4.475, 1.409, 10.524], [6.62, 9.999, 7.44], [1.799, 3.466, 8.389], [5.679, 4.941, 7.215], [5.818, 0.955, 5.267], [2.186, 8.046, 9.657], [1.825, 1.175, 6.122], [7.973, 9.656, 13.123], [1.164, 7.209, 6.333], [4.845, 2.131, 5.818], [5.746, 4.946, 5.582], [6.139, 3.507, 9.455], [6.413, 2.59, 11.668], [1.703, 10.051, 6.128], [0.83, 1.412, 10.199], [7.378, 9.147, 14.533], [7.172, 7.617, 10.885], [4.366, 4.21, 11.214], [5.318, 7.782, 7.456], [0.31, 5.913, 6.907], [3.46, 8.271, 5.781], [1.916, 5.091, 11.563], [8.858, 8.914, 8.607], [5.643, 9.071, 8.389], [2.934, 9.201, 10.668], [2.117, 8.838, 8.207], [7.311, 4.863, 5.118], [4.976, 3.59, 5.066], [1.847, 2.175, 7.41], [2.095, 8.552, 6.608], [9.602, 7.568, 9.185], [10.363, 2.255, 14.061], [7.702, 0.734, 9.878], [9.296, 1.217, 5.948], [6.245, 6.607, 11.643], [3.082, 4.015, 9.185], [4.357, 10.012, 8.707], [9.771, 6.56, 7.933], [8.503, 6.886, 10.17], [6.4, 3.652, 7.899], [5.002, 7.804, 5.856], [8.697, 2.614, 5.372], [0.57, 7.774, 9.957], [8.28, 0.032, 5.399], [10.217, 0.313, 9.823], [8.929, 2.034, 11.855], [3.05, 6.648, 9.833], [8.906, 0.061, 8.91], [7.508, 1.396, 11.383], [0.536, 6.361, 14.235], [6.719, 10.214, 5.803], [3.318, 1.574, 5.544], [5.481, 2.404, 7.328], [0.891, 1.324, 11.831], [10.081, 1.324, 12.834], [8.514, 4.124, 5.93], [2.218, 0.897, 9.591], [6.064, 8.851, 5.178], [5.188, 2.913, 10.626], [8.023, 8.53, 11.975], [1.253, 4.799, 7.64], [1.377, 5.991, 15.585], [6.367, 2.46, 22.11], [8.853, 9.463, 19.776], [7.832, 2.458, 23.503], [10.263, 4.181, 20.196], [10.266, 0.741, 20.273], [1.114, 5.961, 22.113], [1.115, 9.465, 22.11], [1.117, 2.464, 22.12], [9.09, 9.474, 21.912], [3.878, 7.714, 23.869], [7.674, 6.093, 18.103], [1.119, 7.388, 16.468], [5.807, 7.476, 16.454], [6.684, 4.206, 23.932], [3.841, 9.475, 21.914], [1.044, 0.745, 18.724], [4.96, 2.396, 18.342], [3.877, 4.212, 23.88], [5.254, 7.709, 22.404], [7.837, 5.957, 23.502], [4.98, 9.461, 18.114], [1.44, 7.713, 23.922], [9.093, 2.461, 21.921], [5.248, 0.711, 22.402], [6.325, 0.759, 18.497], [8.235, 4.959, 14.367], [10.242, 9.556, 18.256], [10.498, 0.714, 22.405], [5.024, 0.641, 20.204], [6.341, 7.697, 18.621], [3.671, 9.473, 19.724], [6.69, 7.708, 23.928], [3.614, 5.86, 19.822], [5.722, 9.418, 15.837], [7.837, 9.462, 23.499], [3.613, 2.467, 19.831], [7.511, 2.494, 18.158], [2.233, 9.638, 18.195], [2.587, 5.961, 23.499], [6.364, 9.46, 22.114], [2.585, 2.462, 23.507], [9.124, 4.212, 23.876], [2.414, 4.166, 20.025], [1.433, 0.71, 23.931], [2.694, 5.561, 17.968], [5.143, 5.977, 18.528], [2.53, 7.644, 19.765], [10.25, 2.471, 18.218], [9.124, 0.71, 23.877], [10.281, 7.816, 20.216], [4.96, 4.151, 20.267], [8.916, 5.962, 19.77], [6.681, 0.711, 23.928], [2.263, 2.369, 18.125], [3.875, 0.714, 23.876], [1.436, 4.214, 23.934], [0.002, 7.713, 22.4], [8.85, 2.54, 19.767], [1.0, 7.897, 18.448], [0.001, 4.21, 22.408], [7.74, 4.261, 19.972], [9.091, 5.963, 21.916], [9.129, 7.714, 23.869], [3.844, 5.958, 21.916], [2.586, 9.465, 23.497], [3.842, 2.466, 21.922], [5.249, 4.207, 22.407], [2.975, 6.038, 15.135], [6.365, 5.956, 22.117], [1.074, 4.232, 18.428], [5.021, 7.823, 20.249], [7.763, 7.715, 20.084], [4.345, 5.927, 16.645], [6.251, 4.156, 18.543], [9.503, 10.318, 13.231], [3.903, 2.174, 16.069], [6.114, 0.772, 16.415], [0.848, 4.609, 16.299], [7.776, 0.73, 19.962], [2.386, 8.272, 13.663], [10.448, 6.018, 18.416], [5.977, 5.011, 13.488], [4.116, 9.635, 14.855], [10.081, 4.798, 12.456], [7.482, 9.401, 18.147], [5.344, 4.329, 16.293], [2.481, 0.728, 20.133], [8.752, 6.952, 15.801], [8.832, 3.01, 15.894]]}, "structure_after_r2SCAN": {"cell_angstrom": [10.5, 10.5, 29.0], "elements": "O O O O Si O Si O O O O O Si O O Si Si Si O Si Si O O O Si O Si O O Si O O O Si O O O O O Si Si O O Si O O O O O Si Si O O O O O O Si Si O Si O O O Si Si O O Si O O Si O Hf Hf O O O O O O O O O O O O Hf O O Hf Hf O O O Hf Hf O O Hf O Hf Hf O Hf Hf Hf Hf O O Hf O Hf O O O O O O O O O O Hf O O O O Hf Hf Hf Hf O O O O Hf O Hf O O Hf O O Sc Sc O Ba O O O Ba O Ba O Ba O O O Ba Ba", "tags": "01001111001000010100011011110001001000001110110010001011111100011010110121211222221112211222122211121112112111222212111121112122211212222221211111111111111111111", "positions_angstrom": [[7.958, 3.794, 7.426], [6.376, 8.6, 9.751], [5.118, 6.359, 5.126], [9.864, 5.05, 5.876], [3.58, 0.14, 9.961], [0.703, 2.906, 9.533], [3.03, 5.023, 10.45], [7.084, 0.336, 12.392], [9.252, 0.925, 7.578], [0.346, 1.408, 5.445], [4.522, 1.384, 10.562], [6.62, 9.999, 7.44], [1.799, 3.466, 8.389], [5.679, 4.941, 7.215], [5.818, 0.955, 5.267], [2.19, 8.046, 9.675], [1.825, 1.175, 6.122], [8.004, 9.662, 13.027], [1.164, 7.209, 6.333], [4.845, 2.131, 5.818], [5.746, 4.946, 5.582], [6.145, 3.502, 9.448], [6.472, 2.63, 11.654], [1.703, 10.051, 6.128], [0.876, 1.411, 10.174], [7.423, 9.33, 14.474], [7.144, 7.586, 10.826], [4.337, 4.166, 11.191], [5.318, 7.782, 7.456], [0.31, 5.913, 6.907], [3.46, 8.271, 5.781], [1.816, 4.922, 11.408], [8.858, 8.914, 8.607], [5.643, 9.071, 8.389], [2.919, 9.229, 10.657], [2.117, 8.838, 8.207], [7.311, 4.863, 5.118], [4.976, 3.59, 5.066], [1.847, 2.175, 7.41], [2.095, 8.552, 6.608], [9.61, 7.577, 9.178], [10.556, 1.907, 14.193], [7.797, 0.816, 9.864], [9.296, 1.217, 5.948], [6.183, 6.52, 11.429], [3.122, 4.011, 9.109], [4.357, 10.012, 8.707], [9.771, 6.56, 7.933], [8.509, 6.884, 10.143], [6.4, 3.652, 7.899], [5.002, 7.804, 5.856], [8.697, 2.614, 5.372], [0.568, 7.777, 9.947], [8.28, 0.032, 5.399], [10.291, 0.283, 9.79], [8.999, 2.084, 11.938], [3.034, 6.64, 9.845], [8.949, 0.063, 8.916], [7.593, 1.464, 11.374], [0.357, 6.727, 13.85], [6.719, 10.214, 5.803], [3.318, 1.574, 5.544], [5.481, 2.404, 7.328], [0.961, 1.3, 11.799], [10.168, 1.272, 12.823], [8.514, 4.124, 5.93], [2.278, 0.943, 9.562], [6.064, 8.851, 5.178], [5.214, 2.9, 10.633], [7.943, 8.443, 11.982], [1.253, 4.799, 7.64], [1.259, 6.477, 15.178], [6.336, 2.896, 21.734], [8.813, 9.864, 19.388], [7.801, 2.894, 23.126], [10.228, 4.615, 19.803], [10.234, 1.18, 19.886], [1.083, 6.397, 21.737], [1.084, 9.901, 21.733], [1.086, 2.9, 21.743], [9.059, 9.91, 21.536], [3.847, 8.15, 23.492], [7.467, 6.404, 17.825], [0.853, 7.872, 16.027], [5.68, 7.876, 16.152], [6.653, 4.642, 23.556], [3.81, 9.911, 21.537], [0.979, 1.142, 18.323], [4.892, 2.823, 17.96], [3.846, 4.648, 23.503], [5.223, 8.145, 22.027], [7.806, 6.394, 23.125], [4.91, 9.957, 17.712], [1.408, 8.149, 23.545], [9.062, 2.898, 21.544], [5.217, 1.147, 22.026], [6.275, 1.211, 18.176], [8.177, 4.949, 14.149], [10.19, 9.96, 17.889], [10.467, 1.15, 22.028], [4.978, 1.083, 19.841], [6.259, 8.086, 18.279], [3.6, 9.925, 19.358], [6.659, 8.145, 23.552], [3.496, 6.365, 19.488], [5.686, 9.864, 15.633], [7.806, 9.898, 23.122], [3.555, 2.912, 19.44], [7.433, 2.965, 17.859], [2.179, 10.002, 17.796], [2.556, 6.397, 23.122], [6.333, 9.896, 21.737], [2.554, 2.898, 23.131], [9.093, 4.649, 23.5], [2.375, 4.634, 19.52], [1.402, 1.147, 23.555], [2.397, 6.405, 17.695], [4.963, 6.388, 18.158], [2.448, 8.166, 19.557], [10.168, 2.89, 17.82], [9.093, 1.146, 23.501], [10.238, 8.186, 19.82], [4.894, 4.585, 19.911], [8.83, 6.36, 19.431], [6.65, 1.147, 23.551], [2.185, 2.803, 17.728], [3.844, 1.15, 23.499], [1.405, 4.651, 23.557], [-0.029, 8.15, 22.024], [8.817, 2.961, 19.418], [0.989, 8.218, 18.099], [-0.03, 4.646, 22.031], [7.682, 4.663, 19.704], [9.06, 6.4, 21.54], [9.098, 8.151, 23.493], [3.813, 6.394, 21.54], [2.554, 9.901, 23.121], [3.81, 2.902, 21.545], [5.218, 4.643, 22.031], [2.835, 6.73, 14.778], [6.334, 6.393, 21.74], [0.967, 4.665, 18.012], [4.967, 8.27, 19.863], [7.712, 8.12, 19.708], [4.169, 6.442, 16.288], [6.195, 4.625, 18.283], [9.571, 10.228, 13.006], [3.781, 2.513, 15.691], [6.226, 1.237, 16.064], [0.935, 5.054, 15.918], [7.75, 1.141, 19.582], [1.985, 9.137, 13.869], [10.228, 6.406, 17.953], [5.864, 5.085, 13.393], [4.104, 10.258, 14.653], [9.93, 5.099, 12.228], [7.391, 9.794, 17.801], [5.025, 4.786, 15.852], [2.43, 1.155, 19.713], [8.631, 7.048, 15.568], [8.607, 2.896, 15.573]]}, "run_times": ["melt and quench of 2 cells with the learned potential PET-MAD, 64 runs (161 atoms): 2,143 to 4,355 s each on 4 vCPUs (AMD EPYC, Intel Xeon).", "r²SCAN relaxation, 127 runs (161 atoms): 105 to 1,159 s each on 16 vCPUs (AMD EPYC, Intel Xeon).", "HSE06 single point, 4 runs (161 atoms): 403 to 1,160 s each on 16 vCPUs (AMD EPYC, Intel Xeon)."]}